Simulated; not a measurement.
{"formula": "InAlAs2", "space_group": "I-42d", "property": "core-level binding energy in X-ray photoemission", "of": {"line": "Al 2p3/2"}, "method": {"name": "HSE06 without the valence electrons' spin–orbit coupling, with a core electron taken out of one atom in a supercell of 64 atoms, and the valence electrons relaxed (ΔSCF)", "program": "dft", "known_error": "In our tests without moments, this calculation in HSE06 missed 25 measured lines of B to Ti by 0.45 eV on average, mostly on the low side."}, "notes": ["The hole leaves the supercell charged. The DFT code adds 0.18 eV for its periodic images, with the electrons' permittivity of 9.6 to 9.8 that it gives in r²SCAN.", "Counted from the valence band's top, an energy tells as much of that top as of the atom's charge, and a spectrum that is counted from the Fermi level would lie higher.", "The energies are the calculation's own, with no measured line to set their scale. In the supercell, the DFT code's search for a lower state of the electrons was off. Satellites, vibrations and surfaces are left out.", "The remaining notes are on the crystal's structure and ground state.", "The gap in r²SCAN+rVV10 is typically 20 to 30% too narrow, by our tests."], "values": {"binding_energy_from_the_valence_band_top_eV": 72.72, "counted_from": "the valence band's top"}, "structure": {"cell": {"a": 5.871, "c": 11.689}, "sites": [["In", "4a", 0, 0, 0], ["Al", "4b", 0, 0, 0.5], ["As", "8d", 0.2761, 0.25, 0.125]], "relaxed_in": "r²SCAN+rVV10", "starting_structure": "a calculated one from the Alexandria database"}, "ground_state": {"method": "r²SCAN+rVV10", "program": "dft", "energy_above_hull_meV_per_atom": 0, "magnetic_order": "none"}, "notes_on_the_results": {"notes": ["The same calculation in plain r²SCAN gives 74.44 eV. Part of that difference is the core's own, and alike in all of the element's crystals.", "The remaining notes are on the crystal's structure and ground state.", "An estimate puts this formula's other structure higher. It rests on a stored DFT result in the DFT code's r²SCAN, shifted by a fit to the scale of the DFT code's r²SCAN+rVV10. Only the shift depends on a structure that a learned potential relaxed."]}, "run_times": {"this_property": ["HSE06 single point (8 atoms, 72 k-points): 26 s on 16 vCPUs (AMD EPYC).", "r²SCAN DFPT permittivity and Born charges with their ground state (8 atoms, 5×5×5 k-mesh, 8×8×8 k-mesh for the density and further k-points of its own for the field's response): 38 s on 16 vCPUs (AMD EPYC).", "pydefect, image-charge correction: 3 s on 4 vCPUs (Intel Xeon).", "HSE06 ΔSCF core-level binding energy from a ground state and a spin-polarised core-hole run (64 atoms, 9 k-points): 36 min on 32 vCPUs (Intel Xeon).", "r²SCAN+rVV10 single point (8 atoms, 72 k-points): 6 s on 4 vCPUs (AMD EPYC).", "r²SCAN single point (8 atoms, 72 k-points): 8 s on 4 vCPUs (AMD EPYC).", "r²SCAN ΔSCF core-level binding energy from a ground state and a spin-polarised core-hole run (64 atoms, 9 k-points): 2.5 min on 16 vCPUs (AMD EPYC).", "Together these used 20 vCPU-hours."]}}